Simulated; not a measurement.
{"formula": "C11H12ClNO4S", "space_group": "P-1", "property": "electric field gradients and quadrupole couplings", "method": {"name": "r²SCAN+rVV10", "program": "dft", "known_error": "In our tests on 74 crystals, 83 quadrupole couplings of various elements lay typically 10% from the measured ones, and within 25% four times in five, though small ones can be far off."}, "notes": ["The gradients are for atoms at rest. Vzz is the tensor's principal value of largest size. A coupling is the size of eQVzz/h, for the isotope's tabulated quadrupole moment Q (Stone, IAEA, INDC(NDS)-0833, 2021). A site's number counts its element's sites in the structure's order.", "Our tests had no ²H, and no ¹⁴N in a molecule. Where water or a CH₃, NH₃ or NH₄ group turns, a measured coupling is an average, and can be far smaller.", "The remaining notes are on the crystal's structure and ground state.", "In a crystal of molecules, the gap in r²SCAN+rVV10 was typically 35 to 45% narrower than by G₀W₀ in our tests."], "caution": "Some of these results are doubtful; see the notes after them.", "structure": {"cell": {"a": 7.563, "b": 7.689, "c": 9.972, "alpha": 88.41, "beta": 85.47, "gamma": 84.14}, "sites": [["C", "2i", 0.0139, 0.2361, 0.487], ["C", "2i", 0.0382, 0.173, 0.3487], ["C", "2i", 0.0834, 0.2833, 0.7125], ["C", "2i", 0.0892, 0.6271, 0.2592], ["C", "2i", 0.1361, 0.2187, 0.5856], ["C", "2i", 0.1416, 0.7862, 0.8563], ["C", "2i", 0.1562, 0.6841, 0.4806], ["C", "2i", 0.1972, 0.1013, 0.296], ["C", "2i", 0.212, 0.6133, 0.3557], ["C", "2i", 0.2971, 0.4886, 0.0967], ["C", "2i", 0.3584, 0.1762, 0.7967], ["H", "2i", 0.0556, 0.6936, 0.9045], ["H", "2i", 0.1115, 0.9137, 0.902], ["H", "2i", 0.2686, 0.1535, 0.5643], ["H", "2i", 0.2798, 0.7386, 0.8708], ["H", "2i", 0.2939, 0.4463, -0.0062], ["H", "2i", 0.3133, 0.0927, 0.3533], ["H", "2i", 0.335, 0.3766, 0.1621], ["H", "2i", 0.3456, 0.5497, 0.3362], ["H", "2i", 0.3521, 0.0431, 0.7633], ["H", "2i", 0.3921, 0.5859, 0.1024], ["H", "2i", 0.4142, 0.1725, 0.8939], ["H", "2i", 0.4404, 0.2454, 0.7223], ["O", "2i", 0.1207, 0.5636, 0.134], ["O", "2i", 0.1845, 0.2663, 0.8179], ["O", "2i", 0.3652, 0.5483, 0.6717], ["O", "2i", 0.4186, 0.8328, 0.5718], ["N", "2i", 0.1227, 0.8003, 0.7117], ["S", "2i", 0.2914, 0.7086, 0.6095], ["Cl", "2i", 0.2399, 0.0151, 0.1374]], "relaxed_in": "r²SCAN+rVV10", "starting_structure": "a measured one from the Crystallography Open Database"}, "values": {"sites": {"C1": {"Vzz_1e21_V_per_m2": 1.84, "asymmetry": 0.6}, "C2": {"Vzz_1e21_V_per_m2": -2.3, "asymmetry": 0.26}, "C3": {"Vzz_1e21_V_per_m2": -3.0, "asymmetry": 0.22}, "C4": {"Vzz_1e21_V_per_m2": -2.89, "asymmetry": 0.41}, "C5": {"Vzz_1e21_V_per_m2": 1.75, "asymmetry": 0.4}, "C6": {"Vzz_1e21_V_per_m2": 3.82, "asymmetry": 0.1}, "C7": {"Vzz_1e21_V_per_m2": -1.71, "asymmetry": 0.82}, "C8": {"Vzz_1e21_V_per_m2": 3.78, "asymmetry": 0.36}, "C9": {"Vzz_1e21_V_per_m2": 1.85, "asymmetry": 0.53}, "C10": {"Vzz_1e21_V_per_m2": 4.55, "asymmetry": 0.12}, "C11": {"Vzz_1e21_V_per_m2": 4.66, "asymmetry": 0.03}, "H1": {"Vzz_1e21_V_per_m2": 2.67, "asymmetry": 0.06, "isotope": "2H", "quadrupole_coupling_size_MHz": 0.185, "highest_NQR_line_MHz": 0.141}, "H2": {"Vzz_1e21_V_per_m2": 2.77, "asymmetry": 0.07, "isotope": "2H", "quadrupole_coupling_size_MHz": 0.191, "highest_NQR_line_MHz": 0.147}, "H3": {"Vzz_1e21_V_per_m2": 2.82, "asymmetry": 0.11, "isotope": "2H", "quadrupole_coupling_size_MHz": 0.195, "highest_NQR_line_MHz": 0.152}, "H4": {"Vzz_1e21_V_per_m2": 2.76, "asymmetry": 0.11, "isotope": "2H", "quadrupole_coupling_size_MHz": 0.19, "highest_NQR_line_MHz": 0.148}, "H5": {"Vzz_1e21_V_per_m2": 2.73, "asymmetry": 0.09, "isotope": "2H", "quadrupole_coupling_size_MHz": 0.189, "highest_NQR_line_MHz": 0.146}, "H6": {"Vzz_1e21_V_per_m2": 2.82, "asymmetry": 0.16, "isotope": "2H", "quadrupole_coupling_size_MHz": 0.195, "highest_NQR_line_MHz": 0.154}, "H7": {"Vzz_1e21_V_per_m2": 2.67, "asymmetry": 0.08, "isotope": "2H", "quadrupole_coupling_size_MHz": 0.184, "highest_NQR_line_MHz": 0.142}, "H8": {"Vzz_1e21_V_per_m2": 2.76, "asymmetry": 0.1, "isotope": "2H", "quadrupole_coupling_size_MHz": 0.191, "highest_NQR_line_MHz": 0.148}, "H9": {"Vzz_1e21_V_per_m2": 2.7, "asymmetry": 0.09, "isotope": "2H", "quadrupole_coupling_size_MHz": 0.187, "highest_NQR_line_MHz": 0.144}, "H10": {"Vzz_1e21_V_per_m2": 2.7, "asymmetry": 0.09, "isotope": "2H", "quadrupole_coupling_size_MHz": 0.186, "highest_NQR_line_MHz": 0.144}, "H11": {"Vzz_1e21_V_per_m2": 2.81, "asymmetry": 0.08, "isotope": "2H", "quadrupole_coupling_size_MHz": 0.194, "highest_NQR_line_MHz": 0.15}, "H12": {"Vzz_1e21_V_per_m2": 2.7, "asymmetry": 0.07, "isotope": "2H", "quadrupole_coupling_size_MHz": 0.186, "highest_NQR_line_MHz": 0.143}, "O1": {"Vzz_1e21_V_per_m2": 17.4, "asymmetry": 0.64, "isotope": "17O", "quadrupole_coupling_size_MHz": 10.8, "highest_NQR_line_MHz": 3.02}, "O2": {"Vzz_1e21_V_per_m2": 17.3, "asymmetry": 0.62, "isotope": "17O", "quadrupole_coupling_size_MHz": 10.7, "highest_NQR_line_MHz": 3.01}, "O3": {"Vzz_1e21_V_per_m2": 12.3, "asymmetry": 0.27, "isotope": "17O", "quadrupole_coupling_size_MHz": 7.59, "highest_NQR_line_MHz": 2.25}, "O4": {"Vzz_1e21_V_per_m2": 12.0, "asymmetry": 0.22, "isotope": "17O", "quadrupole_coupling_size_MHz": 7.4, "highest_NQR_line_MHz": 2.2}, "N": {"Vzz_1e21_V_per_m2": -11.4, "asymmetry": 0.1, "isotope": "14N", "quadrupole_coupling_size_MHz": 5.66, "highest_NQR_line_MHz": 4.38}, "S": {"Vzz_1e21_V_per_m2": 5.24, "asymmetry": 0.41, "isotope": "33S", "quadrupole_coupling_size_MHz": 8.8, "highest_NQR_line_MHz": 4.52}, "Cl": {"Vzz_1e21_V_per_m2": 35.0, "asymmetry": 0.13, "Vzz_axis": "towards a neighbouring C", "isotope": "35Cl", "quadrupole_coupling_size_MHz": 69.1, "highest_NQR_line_MHz": 34.7}}}, "ground_state": {"method": "r²SCAN+rVV10", "program": "dft", "energy_above_hull_meV_per_atom": 327, "magnetic_order": "none"}, "notes_on_the_results": {"notes": ["By Löwdin's projections, Cl's p orbital along the axis of Vzz holds 1.28 electrons, and the two across it 1.93 each on average. These counts move charge from anions to cations, so they compare only between sites with like neighbours, and to about 0.03 electron. In our tests such counts followed large changes of a gradient, but not always those of about 10%.", "Where the asymmetry is near 1, Vzz's sign and axis say little."]}, "run_times": {"this_property": ["r²SCAN+rVV10 single point with electric field gradients (60 atoms, 72 k-points): 26 s on 16 vCPUs (AMD EPYC).", "r²SCAN+rVV10 single point (60 atoms, 72 k-points): 39 s on 16 vCPUs (AMD EPYC).", "Together these used 17 vCPU-minutes."]}}